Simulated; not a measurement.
{"step": "Mo(CH2CHCH2)Cp(CO)2* → Mo(cyclo[CCHCHCHCH])(CH2CHCH2)(CO)2* + H*", "covered_by": "O*, 18 in the cell, or 10.8 a nm²", "abbreviations": {"Cp": "cyclopentadienyl, C5H5"}, "face": "Mo(321)", "about": "Part of a network of reactions for the thermal atomic layer deposition of Mo on itself. The slab was cut from the crystal at rev-vdW-DF2's lattice (a = 3.149 Å), and is 8.2 Å thick, with its lowest 45% of atoms held. It has narrow (110) terraces, between close-packed steps. In rev-vdW-DF2's tests of this slab with Cl, CO and an adatom, a finer k-mesh than the energies' moved an energy of adsorption by up to 0.02 eV (0.9%), a wider cell (where the site was the same) by 0.010 eV (0.5%), and more held layers by 0.007 eV (0.4%), where the percentages are of those energies' mean size.", "method": "Plane-wave PAW DFT in our DFT code. rev-vdW-DF2 made the structures and vibrations, from starts that learned potentials proposed, and r²SCAN+rVV10, optB88-vdW and RPBE are single points on those structures. optB88-vdW is close kin to rev-vdW-DF2, so their agreement shows little. RPBE has no dispersion, so it binds large fragments too weakly, to the slab and to each other. A star marks what is adsorbed. Energies are electronic, with no zero-point energy unless they say so. PET-MAD ran with D3 dispersion. The slab is Mo99, with its lowest 45 atoms held, in a cell of 1.67 nm² by 25 Å, with a dipole correction. Its k-mesh is 2×2 shifted for structures and 2×2 shifted for energies, which are extrapolated from a Gaussian smearing of 0.2 eV. Each energy had a search for lower electronic states. rev-vdW-DF2's also tested for a magnet, and the other methods have spin only where it found one. In a bond or a structure the slab's atoms are marked (s) and the layer's (l), and z is from the slab's highest atom under the layer alone. Atoms count as bonded within 1.22 times the sum of their covalent radii plus 0.1 Å, and hollows of different stacking aren't told apart. Wavenumbers are with the slab held still, so by the reduced mass the stretch of a bond to one of its atoms is too low, by up to about half where that atom is much the lighter. The layer is held still too, so the stretch of a heavy atom's bond to one of its light atoms can be several times too low. The layer's copies are spectators, and whatever the equation names is added to them. Every structure has that same count, which stay whole on the slab but are arranged anew, and its energy is taken against the layer alone, as its own search arranged it, which needn't be the lowest way. What is added can squeeze the spectators into the rest of a small cell, which can cost more than on a wide face at this coverage. Only a metal atom that is added, bare or in a complex, may bond to spectators, and not if one of its ligands is their like. Any other bond to one counts as another species, and so as another step. Whether such a layer would form, or last at a process's temperature, isn't tested here. Each reactant and product is at its lowest found, in a cell of its own with the whole layer. But Mo(CH2CHCH2)Cp(CO)2* was sought by landing the free molecule, so a lower form may lie behind a barrier. A path may pass through such a form, and the values still count from the given one.", "the_layer_alone_in_rev-vdW-DF2": {"copies_by_their_bonds": {"O to 3 Mo": 18}}, "search": "The learned potential PET-MAD began 18 scans and 40 guesses with the bonds half made, tried tops in 80 further arrangements of the spectators, and refined the lowest. A further search put DFT's top on the clean face among the spectators. Another search began from a low pose of Mo(CH2CHCH2)Cp(CO)2* that DFT had relaxed. DFT tried only the lowest few paths, and a lower one may exist. Moves between sites, of the spectators too, are taken to be faster than the step.", "known_errors": ["Against 15 barriers of small molecules on Ru, Rh, Ir and NiAl, derived from measurements (three are those of functionals that match molecular beams, one of them RPBE), the mean absolute error was 0.41 eV (46% of the mean size) in rev-vdW-DF2, 0.50 (55%) in r²SCAN+rVV10, 0.35 (39%) in optB88-vdW and 0.16 (18%) in RPBE. On average rev-vdW-DF2 put the 7 from the gas 0.56 eV (77%) too low, the 5 splittings on the surface 0.29 eV (31%) too low and the 3 recombinations 0.28 eV (22%) too high. In rev-vdW-DF2, 29 differences between them of over 0.2 eV (0.87 on average) were 58% off, and 86% had the right sign. So rev-vdW-DF2 missed our pass mark (0.2 eV and 25%, with differences under 50% off and 85% right in sign). RPBE met it. Trends between faces are barely tested. No measured case had a halogen, a precursor or a large ligand, or was on Mo or a silicide.", "In all 26 whole reactions that were checked against tabulated enthalpies (of metal halides, carbonyls and RuO₄), all four methods put the way from the gaseous precursor to the film too far uphill, by a mean 1.6 to 1.9 eV a molecule (47% to 57% of the mean size). Their spread doesn't show this error, and how it's shared among the steps is unknown.", "That check is of clean faces. Among spectators only two values were checked, water's binding among O on Ru and CO's barrier to burning among O on Rh (with 0.44 of a layer, against the measured 0.5), and the mean absolute error was 0.18 eV (20% of the mean size) in rev-vdW-DF2, 0.33 (37%) in r²SCAN+rVV10, 0.18 (21%) in optB88-vdW and 0.27 (30%) in RPBE. These are too few for a pass.", "A lower arrangement may exist. A fragment that is no step's reactant has seldom had such a start.", "Of 161 random states and tops on covered faces, a search twice as long from another seed found one lower by over 0.1 eV for 29 (18%), by 1.12 eV at most, and only a higher one for 25. It found one for 1 of the 2 that had none.", "In 14 random cases with no spin in the narrower cells, VASP's r²SCAN+rVV10 gave the saddles' heights over their two ends within 0.008 eV of this program's on average (1.0% of their mean size), and 0.04 eV at worst."], "outcome": "The top is a saddle that was converged on DFT's forces, with a negative curvature along its mode. DFT relaxations from its two sides gave the structures before and after it. Those could stop at 0.05 eV/Å, so either may be a shelf and no true minimum.", "top_above_the_reactants_eV": {"covered": {"rev-vdW-DF2": 0.89, "r²SCAN+rVV10": 0.84, "optB88-vdW": 1.11, "RPBE": 2.51, "range": "1.67 eV, 125% of their mean size (0.27 eV without RPBE)"}, "clean": {"rev-vdW-DF2": 0.93, "r²SCAN+rVV10": 0.95, "optB88-vdW": 1.02, "RPBE": 0.99}}, "top_above_the_free_molecule_eV": {"covered": {"rev-vdW-DF2": 0.05, "r²SCAN+rVV10": -0.2, "optB88-vdW": 0.05, "RPBE": 2.81, "range": "3.01 eV, 387% of their mean size (0.25 eV without RPBE)", "signs": "differ"}, "clean": {"rev-vdW-DF2": -4.76, "r²SCAN+rVV10": -5.41, "optB88-vdW": -4.16, "RPBE": -1.36}}, "rise_of_the_top_from_the_clean_face_eV": {"rev-vdW-DF2": 4.81, "r²SCAN+rVV10": 5.21, "optB88-vdW": 4.2, "RPBE": 4.17, "range": "1.04 eV, 23% of their mean size (1.01 eV without RPBE)", "signs": "agree"}, "rates": {"about": "By transition-state theory, at kT/h over the highest in free energy of the top and the two sides, with no tunnelling, diffusion or count of equivalent paths. Where two fragments meet, a constant is per site, and is to be multiplied by both coverages. The adsorbate's atoms vibrate harmonically on a rigid slab, with imaginary modes and those under 50 cm⁻¹ raised to that, which understates the entropy of what is loosely bound. They leave out the layer's own vibrations and the entropy of its arrangements. The products apart have no energy here, so no rise to them is counted.", "°C": [200, 300, 400], "forward": {"rev-vdW-DF2_zero_point_change_to_the_top_eV": -0.23, "rev-vdW-DF2_prefactor_over_the_top_at_300_°C_per_s": "9.9e+09", "log10_rate_constant_per_s": {"rev-vdW-DF2": [3.0, 4.2, 5.1], "r²SCAN+rVV10": [3.5, 4.6, 5.5], "optB88-vdW": [0.7, 2.3, 3.5], "RPBE": [-14.3, -10.0, -7.0], "range": [17.8, 14.6, 12.5], "range_without_RPBE": [2.8, 2.3, 2.0]}}, "from_the_gas": {"about": "Of an ideal gas that is trapped at every collision, and then either leaves or takes this step, on 15 sites a nm². It assumes a free way to where the path begins, which may be a ready hole in the layer, so the real chance may be orders of magnitude lower.", "collisions_per_site_and_s_at_10_Pa": [5000.0, 4600.0, 4200.0], "log10_chance_per_collision_if_the_way_in_is_free": {"rev-vdW-DF2": [-7.0, -7.1, -7.2], "r²SCAN+rVV10": [-4.4, -5.0, -5.3], "optB88-vdW": [-7.0, -7.1, -7.1], "RPBE": [-36.4, -31.4, -27.8], "range": [32.0, 26.4, 22.5], "range_without_RPBE": [2.6, 2.1, 1.9]}}}, "in_rev-vdW-DF2": {"apart": {"Mo(CH2CHCH2)Cp(CO)2*": "O to 1 Mo"}, "along_the_path": {"before": {"eV_against_the_top_on_the_structures_mesh": -0.23, "parting_C10–H11_Å": 1.13, "bonded": "Mo to 3 Mo; C to 1 Mo (×5); C to 3 Mo (×2); O to 2 Mo; O to 1 Mo"}, "top": {"eV_against_the_top_on_the_structures_mesh": 0.0, "parting_C10–H11_Å": 1.47, "bonded": "Mo to 3 Mo; C to 1 Mo (×5); H to 1 Mo; C to 3 Mo (×2); O to 2 Mo; O to 1 Mo"}, "after": {"eV_against_the_top_on_the_structures_mesh": -0.53, "parting_C10–H11_Å": 2.33, "bonded": "Mo to 3 Mo; C to 1 Mo (×5); H to 3 Mo; C to 2 Mo; O to 2 Mo; C to 3 Mo; O to 1 Mo"}}, "at_the_top": {"bonds_to_the_slab_Å": {"Mo1–Mo(s)": [2.72, 2.89, 2.94], "C10–Mo(s)": [2.33], "H11–Mo(s)": [2.06], "C12–Mo(s)": [2.39], "C14–Mo(s)": [2.44], "C16–Mo(s)": [2.36], "C18–Mo(s)": [2.28], "C20–Mo(s)": [2.06, 2.52, 2.63], "O21–Mo(s)": [2.19, 2.23], "C22–Mo(s)": [2.24, 2.24, 2.39], "O23–Mo(s)": [2.15]}, "own_bonds_Å": {"Mo1–C2": 2.32, "Mo1–C5": 2.35, "C2–C5": 1.42, "Mo1–C7": 2.46, "C5–C7": 1.39, "Mo1–C10": 2.27, "C10–C12": 1.46, "C12–C14": 1.43, "C14–C16": 1.42, "C10–C18": 1.47, "C16–C18": 1.42, "Mo1–C20": 1.99, "C20–O21": 1.32, "Mo1–C22": 2.05, "C22–O23": 1.28}, "bader_charge_e": -1.64, "bader_charges_e": {"Mo1": 1.26, "C2": -0.15, "C5": -0.07, "C7": -0.17, "C10": -0.37, "C12": -0.17, "C14": -0.11, "C16": -0.08, "C18": -0.22, "C20": -0.05, "O21": -1.08, "C22": 0.01, "O23": -1.07}, "work_function_eV": {"the_layer_alone": 5.27, "with_it": 5.14}, "wavenumbers_cm-1": "974i 64 102 111 122 146 153 172 193 200 225 252 268 285 315 320 348 361 363 371 394 405 434 461 495 541 561 582 615 746 786 807 810 829 836 881 891 902 905 931 947 975 999 1007 1021 1050 1066 1090 1142 1208 1211 1238 1256 1322 1328 1383 1393 1394 1460 1514 3046 3049 3060 3115 3125 3128 3137 3146 3149", "to_the_nearest_spectators_Å": ["H19–O(l) 2.11", "H13–O(l) 2.22", "Mo1–O(l) 2.62"], "structure_Å": "Mo1 0.00 0.00 1.36; C2 -0.08 1.08 3.42; H3 0.79 1.70 3.66; H4 -1.03 1.61 3.45; C5 -0.03 -0.31 3.69; H6 0.92 -0.72 4.04; C7 -1.02 -1.18 3.26; H8 -0.88 -2.26 3.36; H9 -2.05 -0.86 3.15; C10 1.81 -1.32 1.73; H11 1.71 -1.18 0.27; C12 3.22 -1.08 2.00; H13 3.71 -0.12 1.88; C14 3.81 -2.24 2.59; H15 4.85 -2.34 2.90; C16 2.80 -3.23 2.69; H17 2.94 -4.25 3.05; C18 1.59 -2.70 2.18; H19 0.61 -3.17 2.31; C20 1.13 1.57 0.87; O21 2.04 2.46 1.18; C22 -1.95 0.63 1.25; O23 -3.09 0.68 1.83; Mo(s) -1.48 -0.33 -0.89; Mo(s) 0.87 1.15 -1.14; Mo(s) -1.15 2.52 0.36; Mo(s) 2.97 -2.81 0.37; Mo(s) 1.04 4.10 0.13; Mo(s) 3.23 2.52 -0.70; Mo(s) -3.55 1.27 -0.19; O(l) -0.75 -4.44 1.33; O(l) 4.13 0.51 -0.22; O(l) -0.48 -2.10 -0.13"}}, "notes": ["Mo(CH2CHCH2)Cp(CO)2* is bound differently on the clean face (Mo to 6 Mo; C to 3 Mo (×3); H to 1 Mo (×3); C to 1 Mo (×6); C to 2 Mo; O to 1 Mo (×2)), so the two faces' values are of unlike states.", "In RPBE the reactant lies above the free molecule at this structure, so barriers and rates from that state mean little there."], "doubts": ["The barrier to getting through the layer from the gas has no estimate here, and may be what limits this step.", "Some of these results are doubtful; see the notes after them."], "notes_on_the_results": {"doubts": ["In rev-vdW-DF2 1 of 5 starts of Mo(CH2CHCH2)Cp(CO)2* didn't stay as they were. The lowest of those became Mo(CH2CHCH2)(CO)2* + (Cp)*, 2.06 eV above the given state, which may be short-lived.", "On PET-MAD 8 of 56 starts of Mo(CH2CHCH2)Cp(CO)2* broke up, so it may split where it reaches the slab, as most of those starts put it in a ready hole in the layer. Its state is only the lowest that stayed whole.", "Mo(CH2CHCH2)Cp(CO)2* on the clean face has a ring that lies on the slab, and holds its Mo by only one carbon, so it's well on the way to splitting.", "In rev-vdW-DF2 1 of 5 starts of Mo(CH2CHCH2)Cp(CO)2* on the clean face didn't stay as they were. The lowest of those became MoCp(CO)2* + CH2CHCH2*, 0.60 eV above the given state, which may be short-lived."]}, "run_times": ["a search for a fragment's layers with the learned potential PET-MAD (139 atoms): 3,742 s on 16 vCPUs (AMD EPYC).", "anneals by molecular dynamics, and relaxations with a learned potential, and not DFT (117 atoms): 138 s on one shared H100.", "relaxations with a learned potential, and not DFT (117 atoms): 1 s on one shared H100.", "rev-vdW-DF2 relaxation of a slab in our DFT code, 4 runs (117 atoms): 170 to 453 s each on 16 vCPUs (AMD EPYC, Intel Xeon).", "rev-vdW-DF2 single point on a slab in our DFT code, with a search for lower electronic states, 3 runs (117 to 140 atoms): 55 to 1,503 s each on 16 vCPUs (AMD EPYC, Intel Xeon).", "a search for a fragment's poses with the learned potential PET-MAD (122 atoms): 4,320 s on 16 vCPUs (Intel Xeon).", "a search for a step's saddles with the learned potential PET-MAD, 4 runs (122 to 140 atoms): 925 to 3,170 s each on 16 vCPUs (AMD EPYC, Intel Xeon).", "a search for a fragment's poses among spectators with the learned potential PET-MAD (140 atoms): 3,050 s on 16 vCPUs (Intel Xeon).", "rev-vdW-DF2 search for a saddle and its ends in our DFT code, with the learned potential PET-MAD choosing the steps, 2 runs (140 atoms): 1,684 to 1,895 s each on 16 vCPUs (AMD EPYC, Intel Xeon).", "r²SCAN+rVV10 single point on a slab in our DFT code, with a search for lower electronic states, 2 runs (117 to 140 atoms): 299 to 587 s each on 16 vCPUs (AMD EPYC, Intel Xeon).", "optB88-vdW single point on a slab in our DFT code, with a search for lower electronic states, 2 runs (117 to 140 atoms): 70 to 104 s each on 16 vCPUs (AMD EPYC, Intel Xeon).", "RPBE single point on a slab in our DFT code, with a search for lower electronic states, 2 runs (117 to 140 atoms): 73 to 135 s each on 16 vCPUs (AMD EPYC, Intel Xeon).", "rev-vdW-DF2 force constants of an adsorbate by finite differences in our DFT code, 4 runs (140 atoms): 1,097 to 2,412 s each on 16 vCPUs (AMD EPYC, Intel Xeon)."]}